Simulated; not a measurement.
{"formula": "Ca5Au6", "space_group": "Immm", "property": "orbital make-up of the electronic states", "method": {"name": "r²SCAN, with Löwdin's projections of the states", "program": "our DFT code", "known_error": "In our tests on 61 crystals, our DFT code and VASP agreed within 0.05 eV on a centre and 1 point on a share nine times in ten, but another choice of orbitals often changes a share by 10 to 60% of itself, and typically moves a centre by 0.1 eV, or by 0.3 for an early metal's d and 0.7 for a metal's p."}, "notes": ["Our DFT code projects the states on free atoms' orbitals, made orthogonal by Löwdin's method, and our own script averages over energy, so counts and shares are approximate.", "A shell's centre is the mean energy of the middle 80% of its filled states, over all its element's atoms, and its marks are the means around their 10% and 90% points. Its count includes its share of the bonds, so a formally empty shell has one too.", "Energies are from the Fermi level, and states are counted down to −12 eV. A shell may have gaps between its marks, so its centre is a mean and needn't be a level. Weight in a distant band can pull a mark far out, and the centre too.", "Densities of states are of both spins, and are converged to about 5%, except beside narrow peaks and in dips. Those at the Fermi level are averaged over about 0.1 eV, so beside a steep edge they take in its tail.", "The empty d shell of Ca is projected on for the shares, and not for the counts.", "The d shell of Ca is wide enough to take in part of the neighbours' states, so its weight at the Fermi level can be too high.", "These states are calculated without spin–orbit coupling, which would split Au 5d."], "caution": "Some of these results are doubtful; see the notes after them.", "values": {"filled_shells": {"Au 5d": {"electrons_per_atom": 9.9, "centre_eV": -4.78, "lower_mark_eV": -5.5, "upper_mark_eV": -4.0}}, "states_at_the_fermi_level_per_eV_per_atom": 0.52, "mean_states_per_eV_per_atom_in_ranges_from_the_fermi_level": {"−1.5 to 0 eV": 0.24, "−0.3 to 0 eV": 0.37, "0 to 0.3 eV": 0.74, "0 to 1.5 eV": 0.65}, "shares_at_the_fermi_level_percent": {"Ca 3d": 46, "Au 5d": 3, "the rest": 51}, "states_at_the_fermi_level_per_eV_per_atom_of_its_element": {"Ca 3d": 0.52, "Au 5d": 0.032}}, "structure": {"cell": {"a": 5.074, "b": 7.349, "c": 15.106}, "sites": [["Ca", "2a", 0, 0, 0], ["Ca", "4i", 0, 0, 0.3615], ["Ca", "4j", 0.5, 0, 0.1761], ["Au", "4h", 0, 0.295, 0.5], ["Au", "8l", 0, 0.2187, 0.1818]], "relaxed_in": "r²SCAN", "starting_structure": "a calculated one from the Alexandria database"}, "ground_state": {"method": "r²SCAN", "program": "our DFT code", "energy_above_hull_meV_per_atom": 114, "magnetic_order": "none"}, "notes_on_the_results": {"notes": ["Within 1.5 eV of the Fermi level the density of states, per eV and atom and averaged over about 0.1 eV, is highest (0.77) at +0.25 eV. Within 1.5 eV of the Fermi level it is lowest (0.13) at the lower end of that range.", "The rest of the states lies in shells that aren't named, such as most elements' outer s, or in no orbital, as between the atoms. At the Fermi level it is so large that the named shells are a poor description. Most metals' empty p shells aren't projected on, so their neighbours' counts and shares take in part of that weight."]}, "run_times": {"this_property": ["Our DFT code, r²SCAN single point with density of states, 2 runs (11 atoms, 8×8×8 k-mesh, 14×14×14 k-mesh for the density of states): 84 s to 2.1 min each on 16 vCPUs (Intel Xeon).", "Of these, the runs added for the analysis of the shells (methods run: r²SCAN) used 34 vCPU-minutes.", "Of these, the runs added for the analysis of the Fermi level (methods run: r²SCAN) used 22 vCPU-minutes.", "A calculation may also rest on runs that weren't added for it."]}}